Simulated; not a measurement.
{"material": "amorphous HfAl₂O₅", "defect": "interstitial F", "method": "These results are calculated by density functional theory, in the hybrid HSE06 unless a key names another functional. The film is modelled by 6 periodic cells, with no surface, which were chosen from 8 for a low energy and a wide gap. First the learned potential PET-MAD-S 1.6 quenched them from the melt at about 70 K/ps, with springs to keep hot anions from pairing. r²SCAN then aged each by keeping whichever of over 100 local disturbances lowered it, and r²SCAN+rVV10 relaxed it to zero stress. Plain r²SCAN then relaxed its atoms once more. Each site is a random hollow of a cell. The film only relaxes about the defect, and isn't melted or annealed with it, so an impurity that was there during growth may be bonded otherwise. The search can move the defect by a bond or more, and to another place at each charge. Our plane-wave PAW DFT code relaxed each charge at fixed volume and spin, first in r²SCAN (500 eV) from distorted starts and from the neighbouring charges' structures, and then in HSE06 (450 eV) from the best of those, at the k-point (¼, ¼, ¼), with Γ too for the band edges. Spin–orbit coupling and zero-point motion are left out. Charged cells have Kumagai and Oba's correction, and vertical levels that of Gake et al., both in our own code, with the film's dielectric constants from perturbation theory in r²SCAN, at Γ in one to three of its cells.", "known_error": "In our tests, mostly on vacancies, H and main-group guests in oxides and nitrides, a site's thermodynamic level in HSE06 moved by 0.05 eV in VASP at the same structures (root mean square), by 0.2 in a cell four times as large, and by 0.2 with 60% more starts, which moved a mean of six sites by 0.1. Most hardly moved, and a few by 1 eV or more. Those starts moved HSE06's vertical levels by 0.4 eV, and formation energies in both HSE06 and r²SCAN by 0.2, apart from two sites in Si₃N₄. Where we compared them, HSE06's gaps of such cells lay from about 1.5 eV under measured ones (SiO₂ and AlN) to about 1 over (Nb₂O₅), so whether a level near an edge is in a real film's gap isn't settled.", "check_against_measurements": "In HSE06, eleven vertical levels in amorphous oxides were 0.9 eV from measured absorption, photoemission and detrapping energies (root mean square), which misses our bar of 0.6, though an absorption also has the attraction that these leave out. The error in a change was 1.2 eV, against 2.1 for predicting none. HSE06's thermodynamic levels in two silicate glasses failed against redox potentials in melts: under 80% of pairs were in order, and changes were worse than predicting none. A melt compensates each charge and these cells don't, and the errors follow the defect's charge, by about 1 eV for each unit.", "definitions": "A level is the Fermi level at which two relaxed charges are equal in energy, whatever barrier lies between them. A vertical level keeps the atoms of its first charge, and has no attraction between electron and hole. Each method's edges are its own highest filled and lowest empty levels of the same cell with nothing added. They can be tail states, and they and the film's own traps can lie on the miscoordinated atoms that a fast quench leaves. U is the level at which a charge gains an electron less that at which it loses one. It is given only at sites where every carrier is on or beside the defect, so its mean needn't be the difference of the mean levels. A carrier counts as spread if under about half of it lies in a sphere of 15 atoms' volume. So small a cell can't hold a shallow, hydrogen-like state. A state with no unpaired electron is spin-restricted. Each method has its own state of each charge, which is the lowest that it found, except that one with a spread carrier has to be 0.7 eV lower to count, and one with a carrier trapped elsewhere 0.5 eV. Charges that weren't tried can be lower, as the film itself can trap further carriers. A bond is any contact within 0.45 Å of the covalent radii's sum that no third atom bridges at over 80°. Formation energies have the Fermi level at the method's own valence edge, and exchange atoms with F₂ molecules. They leave out what the glass itself gained, where undoing the defect shows a gain. An atom's spin or share is that in its Voronoi cell.", "charges_tried": ["0", "−1"], "site": "6 of 6", "place_angstrom": [4.74, 3.54, 8.64], "the_host_cells_atoms_by_number_of_bonds_in_r2scan": {"Al": {"4": 12, "5": 16}, "Hf": {"5": 1, "6": 6, "7": 6, "8": 1}, "O": {"2": 1, "3": 59, "4": 10}}, "structure_before_relaxing_made_from_the_r2scan_host": {"lattice_angstrom": [[10.791, 0.1, -0.042], [0.098, 10.955, 0.252], [-0.041, 0.252, 10.757]], "positions_angstrom": {"Al1": [6.26, 1.24, 0.0], "Al2": [2.2, 8.17, 2.0], "Al3": [8.25, 2.68, 8.55], "Al4": [1.73, 4.39, 8.65], "Al5": [5.03, 7.85, 1.93], "Al6": [6.22, 3.87, 6.17], "Al7": [8.32, 8.06, 10.44], "Al8": [5.21, 2.36, 2.54], "Al9": [2.79, 6.66, 9.93], "Al10": [5.79, 10.55, 2.61], "Al11": [7.37, 8.32, 4.0], "Al12": [9.44, 3.88, 0.47], "Al13": [7.8, 1.38, 5.52], "Al14": [8.97, 5.98, 2.09], "Al15": [10.79, 7.15, 8.44], "Al16": [3.87, 10.4, 11.01], "Al17": [1.21, 5.73, 1.28], "Al18": [8.58, 11.52, 2.58], "Al19": [5.78, 8.23, 9.68], "Al20": [8.44, 5.61, 4.8], "Al21": [10.71, 4.69, 6.47], "Al22": [3.26, 4.06, 3.18], "Al23": [4.01, 8.1, 4.74], "Al24": [6.09, 8.08, 6.47], "Al25": [4.8, 5.66, 8.22], "Al26": [1.66, 9.48, 9.8], "Al27": [0.92, 7.46, 5.62], "Al28": [5.47, 5.59, 3.84], "Hf29": [10.23, 8.89, 2.64], "Hf30": [9.37, 9.44, 5.95], "Hf31": [7.17, 10.64, 8.34], "Hf32": [10.33, 0.57, 7.71], "Hf33": [10.05, 2.88, 3.55], "Hf34": [2.32, 0.38, 2.7], "Hf35": [3.43, 1.25, 8.37], "Hf36": [2.83, 5.14, 5.9], "Hf37": [5.97, 4.76, 0.58], "Hf38": [10.67, 1.09, 0.13], "Hf39": [4.91, 0.54, 5.57], "Hf40": [1.71, 1.91, 5.59], "Hf41": [2.41, 3.09, 0.57], "Hf42": [7.77, 5.65, 8.47], "O43": [0.86, 5.72, 5.5], "O44": [2.72, 6.77, 0.94], "O45": [7.21, 1.45, 9.35], "O46": [5.57, 7.2, 4.8], "O47": [9.09, 5.53, 6.43], "O48": [10.81, 8.14, 6.98], "O49": [5.6, 0.9, 3.52], "O50": [2.68, 7.49, 5.71], "O51": [5.9, 4.79, 9.34], "O52": [7.29, 10.73, 6.12], "O53": [8.58, 4.13, 9.64], "O54": [1.34, 9.62, 2.91], "O55": [8.56, 1.6, 7.09], "O56": [5.67, 6.25, 2.12], "O57": [6.11, 2.66, 1.03], "O58": [10.48, 11.08, 5.95], "O59": [9.45, 4.78, 3.56], "O60": [13.15, 9.38, 0.61], "O61": [-0.23, 8.3, 4.61], "O62": [5.24, 0.49, 7.6], "O63": [3.12, 10.33, 9.27], "O64": [6.23, 6.52, 7.42], "O65": [3.43, 2.3, 2.33], "O66": [1.74, 5.21, 10.32], "O67": [4.63, 0.95, 10.21], "O68": [6.18, 8.89, 2.85], "O69": [10.48, 3.11, 5.49], "O70": [4.88, 9.38, 5.66], "O71": [2.99, 0.43, 4.6], "O72": [7.94, 4.74, 1.31], "O73": [0.72, 7.22, 2.28], "O74": [6.04, 8.93, 8.05], "O75": [3.65, 8.19, 3.02], "O76": [0.9, 1.64, 3.52], "O77": [6.84, 4.92, 4.86], "O78": [8.54, 1.55, 3.9], "O79": [2.66, 2.94, 9.29], "O80": [6.27, 2.23, 5.59], "O81": [9.27, 2.2, 1.54], "O82": [0.21, 5.32, 8.19], "O83": [8.55, 9.76, 3.69], "O84": [9.18, 7.19, 9.13], "O85": [7.08, 11.22, 1.61], "O86": [5.12, 3.91, 3.25], "O87": [10.29, 5.37, 1.04], "O88": [3.62, 1.88, 6.47], "O89": [7.38, 3.86, 7.48], "O90": [9.89, 10.69, 1.68], "O91": [5.02, 8.71, 0.38], "O92": [1.57, 3.71, 6.96], "O93": [3.66, 5.63, 4.08], "O94": [1.4, 7.78, 9.37], "O95": [8.26, 6.88, 3.54], "O96": [2.59, 3.49, 4.71], "O97": [9.1, 9.95, 7.92], "O98": [0.3, 10.55, 9.79], "O99": [7.71, 8.2, 5.74], "O100": [4.42, 7.06, 9.39], "O101": [9.05, 7.74, 1.29], "O102": [0.27, 3.23, 10.95], "O103": [1.8, 1.01, 0.75], "O104": [1.81, 4.34, 2.19], "O105": [6.94, 6.92, 10.24], "O106": [2.96, 5.63, 8.12], "O107": [7.37, 9.47, 10.03], "O108": [9.83, 1.94, 9.12], "O109": [1.49, 0.99, 7.46], "O110": [4.17, 10.64, 2.01], "O111": [4.07, 4.28, 0.65], "O112": [4.7, 4.6, 6.67], "F113": [4.74, 3.54, 8.64]}}, "gap_in_hse06_ev": 5.51, "gap_in_r2scan_ev": 4.44, "levels": [{"charges": "0/−1", "above_valence_edge_in_hse06_ev": 0.92, "below_conduction_edge_in_hse06_ev": 4.59, "above_valence_edge_in_r2scan_ev": 0.26, "notes_on_hse06": ["Here the spin changes on the atoms beside the F, and hardly on the F itself."]}], "vertical_levels": [{"from_charge": "0", "to_charge": "−1", "above_valence_edge_in_hse06_ev": 2.66, "below_conduction_edge_in_hse06_ev": 2.85}], "states_in_hse06": [{"charge": "0", "unpaired_electrons": 1, "carriers": "on or beside the defect", "lowest_of_the_charges_tried_at_fermi_levels": "below 0.92 eV", "formation_energy_in_hse06_ev": -0.83, "formation_energy_in_r2scan_ev": -1.25, "bonds_of_the_added_F": "Hf at 2.00 Å", "atoms_with_most_spin": [{"atom": "O62", "spin": 0.65, "from_the_added_atom_angstrom": 2.6, "bonds": "Hf at 2.11, Hf at 2.14, Hf at 2.29 Å"}, {"atom": "O74", "spin": 0.28, "from_the_added_atom_angstrom": 4.6, "bonds": "Al at 1.84, Al at 1.85, Hf at 2.12 Å"}], "other_minima": [{"uncorrected_energy_over_this_in_hse06_ev": 0.22, "unpaired_electrons": 1}], "unpaired_electrons_tried_in_either_method": [1], "starts": {"HSE06": 2, "r²SCAN": 14}, "largest_force_ev_per_angstrom": 0.029, "relaxed_positions_of_atoms_that_moved_over_0.15_angstrom": {"Hf31": [7.32, 10.66, 8.35], "Hf35": [3.48, 1.38, 8.43], "O62": [5.25, 0.21, 7.56], "O79": [2.45, 2.91, 9.34], "F113": [5.04, 2.62, 8.42]}}, {"charge": "−1", "unpaired_electrons": 0, "lowest_of_the_charges_tried_at_fermi_levels": "above 0.92 eV", "formation_energy_in_hse06_ev": 0.09, "formation_energy_in_r2scan_ev": -1.0, "correction_included_in_hse06_ev": 0.07, "bonds_of_the_added_F": "Hf at 1.98 Å", "other_minima": [{"uncorrected_energy_over_this_in_hse06_ev": 0.05, "unpaired_electrons": 0}], "unpaired_electrons_tried_in_either_method": [0], "starts": {"HSE06": 2, "r²SCAN": 10}, "largest_force_ev_per_angstrom": 0.024, "relaxed_positions_of_atoms_that_moved_over_0.15_angstrom": {"Hf35": [3.55, 1.37, 8.39], "O79": [2.4, 2.88, 9.34], "F113": [4.91, 2.8, 8.58]}}]}